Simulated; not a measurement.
{"subject": "2H-WS₂ with P on 1% of the S sites (3.7×10²⁰ cm⁻³)", "series": ["Dopants on 1% of the S sites of 2H-WS₂ (3.7×10²⁰ cm⁻³)", "P on S in 2H-WS₂"], "host": {"name": "2H-WS₂", "space_group": "P6_3/mmc", "conventional_vectors_ang": {"a": [3.17, 0.0, 0.0], "b": [-1.585, 2.746, 0.0], "c": [0.0, 0.0, 12.494]}, "about": "Its lattice was relaxed beforehand in our DFT code, with r²SCAN+rVV10. It's the bulk layered crystal, and not a monolayer. Where the cell has several layers, only one holds a dopant.", "conduction_edge_at": "0.53 of the way from Γ to K", "valence_edge_at": "Γ"}, "cell": {"about": "One neutral dopant in a periodic cell with the undoped lattice, so the dopants form an ordered array, all of them substitutional, with no pairs, clusters or compensating defects. It doesn't show whether so much can be dissolved, or how much of it would be active in a real sample. In particular, one neutral dopant can't form a negative DX centre by taking another's electron.", "formula": "W50S99P", "nearest_dopants_apart_ang": 12.5, "vectors_ang": [[0.0, 0.0, 12.494], [7.926, 13.729, 0.0], [-7.926, 13.729, 0.0]]}, "structure": {"method": "r²SCAN+rVV10 in VASP 6.6.1 (our patched build), on a k-mesh of 3×3×3, through Γ, with our own optimiser. PBEsol first relaxed 6 starts with no symmetry in a cell of 72 atoms: the dopant on its site, with its neighbours moved out or in, with a bond broken in either of two ways, and shaken. r²SCAN+rVV10 then relaxed the lowest few there, each with the symmetry that it nearly had, and the best once more with no symmetry and a bond stretched. The lowest, and up to three others that might be lower at this concentration, were then relaxed in this cell. A form with less symmetry is taken only if it's lower by about 0.03 eV. In r²SCAN+rVV10, a dopant whose valence differs from the replaced atom's began with a moment, and unless one is given lost it, or was lower without it. A hybrid's own relaxation, which wasn't run, might trap a carrier that this leaves free.", "site": "S site, beside 3 W", "point_group": "3m", "keeps_the_site's_symmetry": true, "dopant's_move_ang": 0.05, "bonds_ang": ["W 2.433", "W 2.433", "W 2.433"], "the_replaced_atom's_bonds_ang": ["W 2.409", "W 2.409", "W 2.409"], "atoms_near_the_dopant_ang": ["P 0.000 0.000 0.000", "W 0.000 1.821 1.615", "W 1.577 -0.910 1.615", "W -1.577 -0.910 1.615", "S -1.583 2.742 0.053", "S 1.583 -2.742 0.053", "S 1.583 2.742 0.053", "S 3.166 0.000 0.053", "S -1.583 -2.742 0.053", "S -3.166 0.000 0.053", "S 0.000 0.000 3.187", "S 0.000 1.828 -3.059", "S 1.584 -0.914 -3.059", "S -1.584 -0.914 -3.059", "W 3.177 1.834 1.614", "W -3.177 1.834 1.614", "W 0.000 -3.668 1.614"]}, "lattice_strain": {"method": "r²SCAN+rVV10 in VASP 6.6.1 (our patched build): the doped cell's stress, less the undoped cell's and corrected for the plane waves' cutoff and the forces left on its atoms, over the host's stiffness. This is the strain that would free the cell, to first order, averaged over the dopant's orientations. It includes the free carriers' own effect. The bands below are at the undoped lattice, and the gap's further change is the undoped host's under this strain, in r²SCAN+rVV10.", "known_error": "Against measured lattices, for 17 dopants in Si, Ge, diamond, GaAs, GaSb and two oxides, the median error in the strain over the dopants' density was 0.25 Å³, or 9%, with every sign right, which passed our check. In those oxides, Nb's in SrTiO₃ was 1% too large, and Sn's in In₂O₃ 37% too small. It has no layered host.", "mean_linear_strain_percent": -0.087, "by_axis_percent": {"across c": 0.091, "along c": -0.443}, "linear_strain_over_the_dopants'_density_ang3": -2.38, "gap's_further_change_eV": -0.024}, "bands": {"method": "Each method is a self-consistent run in VASP 6.6.1 (our patched build) on the structure above, with a Gaussian smearing of 0.08 eV and no spin–orbit coupling. Our own script unfolds its orbitals by projecting them on the host's Bloch states. A doped cell's band edge is where most of the weight of the host's edge state has gone, so the dopant's own states may lie in the gap beyond it. Where the dopant splits degenerate states, an edge or valley is the mean of those that fold onto one k-point of the cell. Changes are from the same cell with no dopant, and an edge's own shift is against the mean potential at the cores of the host's atoms beyond the dopant's neighbours. A share on an atom is that of the weight within all the atoms' spheres. Carriers count as free where over half of their orbital (or 35%, if that gives a whole number of them) lies on the host's few states nearest the edge, or nearly all on its nearest dozen, and the edge itself holds some. Two filled orbitals that share one such state evenly count as one. The plane waves reach 330 eV, with the PAW files P_GW, S_GW and W_sv. The undoped host's Fermi surface for that many carriers comes from fine k-meshes of its primitive cell, in the same method, at 0 K, and gives the rigid bands' values. The unfolded band's shift and slope at one pair of k-points then give the values with the dopant, and those with the same carriers in a uniform background in its place. Those points lie away from the array's Bragg planes, on HSE06's surface for the nearest of 0.5, 1, 2 or 3 carriers in the cell. An ordered array also slows an orbital just by mixing in the host's states that it folds nearby, as a random alloy wouldn't. So the slope is divided by that which the same mixture of up to 14 of the nearest would have in the rigid bands. The Fermi level and the edges keep the array's repulsion between those states, except among nearly level ones, whose mean is taken. The optical mass is ne²/ε₀ωp², with ωp unscreened, so a measured plasma edge lies lower by about √ε∞. It has no enhancement by phonons. None of these functionals has the carriers' dynamical screening, which narrows a real doped crystal's gap, and only the hybrid has part of their exchange. The array folds host states near the valence edge onto each other, and the dopant's self-consistent potential mixes them. The scattering potential is the root-mean-square matrix element between those that first become nearly level, about 0.34 eV from the edge and 0.46 Å⁻¹ apart, times the cell's volume. Where a second band is nearly level at the same wavevector, the mean includes the element with it too, which may be zero by symmetry. In the Born approximation the rate of scattering between them goes as its square. It isn't a mobility, and says nothing of scattering between other states. It's left out where the dopant mixes them strongly with further levels.", "known_error": "The masses missed our check against measured plasma energies: for 10 pairs of host and dopant, HSE06's median error was 32%, and the meta-GGAs' 19 to 34%. In HSE06, Mo in In₂O₃ got no mass, and counts as a miss. P in Ge was within 1%, Sn in In₂O₃ about 10% too light, C in GaAs 45% too heavy, and Nb in SrTiO₃ 65% too light. Two labs' masses for Al in ZnO themselves differ by a factor of 1.8. The rise of the absorption edge, or of the Fermi level over the valence edge, missed our check: for 10 donors in oxides and GaN, HSE06's was always above the measured one, by a median of 0.24 eV, or 82%, and the meta-GGAs' by 0.23 to 0.29 eV. It had the right order in 39 of the 41 pairs of one lab's samples that differ by over 0.05 eV. The gap's narrowing by carriers missed our check: for Si in β-Ga₂O₃ and Zn in GaAs, HSE06 gave only about 12% of that inferred from measurements, and the meta-GGAs about 5%. In our tests on F in ZnO and Al in Si, a cutoff of 620 eV with finer grids moved the meta-GGAs' change of gap, Fermi level and mass by at most 1%. For Al in 54 atoms of Si, a finer k-mesh moved HSE06's by 3%, 1% and under 1%. The array's shape matters. For 147 dopants in two shapes of cell, scaled to one concentration, r²SCAN's change of gap differed by a median of 0.012 eV (28% of it), and for one in ten by over 0.04 eV, or more than its own size. Between two shapes of cell, for 120 donors and acceptors in r²SCAN, the dopant's effect on the Fermi level differed by a median of 0.006 eV (2% of its depth), and for one in ten by over 0.04 eV (9%). Its effect on the mass differed by under 4% of the mass for nine in ten. ", "r²SCAN, a meta-GGA": {"k_mesh": "3×3×3, through Γ", "spin": "It was run without spin.", "outcome": "Each dopant gives 1 free hole to the host's valence band, or 3.7×10²⁰ cm⁻³.", "undoped_gap_eV": 1.149, "gap_change_eV": -0.038, "conduction_edge": {"shift_eV": 0.015, "weight_kept_percent": 99, "on_the_dopant_percent": 0.1}, "valence_edge": {"shift_eV": 0.052, "weight_kept_percent": 96, "on_the_dopant_percent": 2.0}, "next_valleys": [{"band": "conduction", "at": "0.25 of the way from K to H", "from_the_edge_when_undoped_eV": 0.169, "change_eV": -0.003}], "free_holes": {"with_the_dopant": {"fermi_level_below_the_valence_edge_eV": 0.244, "fermi_level_below_the_conduction_edge_eV": 1.356, "optical_mass_in_electron_masses": 0.735, "unscreened_plasma_energy_eV": 0.83}, "undoped_in_a_uniform_background": {"gap_change_eV": 0.005, "fermi_level_below_the_valence_edge_eV": 0.268, "optical_mass_in_electron_masses": 0.707, "unscreened_plasma_energy_eV": 0.847}, "undoped_with_rigid_bands": {"fermi_level_below_the_valence_edge_eV": 0.268, "optical_mass_in_electron_masses": 0.705, "optical_mass_by_axis": {"across c": 0.678, "along c": 0.768}, "unscreened_plasma_energy_eV": 0.848, "states_at_the_fermi_level_per_eV_cm3": 2.1e+21}, "rigid_bands'_change_with_spin_orbit_coupling": {"fermi_level's_depth_eV": -0.001, "optical_mass_percent": 0}}, "band_at_the_fermi_surface": {"slope_over_the_undoped_band's": 0.96, "with_only_the_seven_nearest_put_down_to_the_array": 0.94, "with_the_array's_own_slowing": 0.81, "weight_kept_percent": 84, "on_the_dopant_percent": 3.9, "mostly_in_its_shell": "p", "on_the_replaced_atom_when_undoped_percent": 0.3}, "scattering_potential_for_holes_eV_ang3": 140.0}, "TASK, a meta-GGA made for band gaps": {"k_mesh": "3×3×3, through Γ", "spin": "It was run without spin.", "outcome": "Each dopant gives 1 free hole to the host's valence band, or 3.7×10²⁰ cm⁻³.", "undoped_gap_eV": 1.374, "gap_change_eV": -0.046, "conduction_edge": {"shift_eV": 0.013, "weight_kept_percent": 98, "on_the_dopant_percent": 0.1}, "valence_edge": {"shift_eV": 0.059, "weight_kept_percent": 96, "on_the_dopant_percent": 2.0}, "next_valleys": [{"band": "conduction", "at": "0.25 of the way from K to H", "from_the_edge_when_undoped_eV": 0.022, "change_eV": 0.001}], "free_holes": {"with_the_dopant": {"fermi_level_below_the_valence_edge_eV": 0.253, "fermi_level_below_the_conduction_edge_eV": 1.581, "optical_mass_in_electron_masses": 0.703, "unscreened_plasma_energy_eV": 0.85}, "undoped_in_a_uniform_background": {"gap_change_eV": 0.003, "fermi_level_below_the_valence_edge_eV": 0.279, "optical_mass_in_electron_masses": 0.68, "unscreened_plasma_energy_eV": 0.864}, "undoped_with_rigid_bands": {"fermi_level_below_the_valence_edge_eV": 0.28, "optical_mass_in_electron_masses": 0.679, "optical_mass_by_axis": {"across c": 0.65, "along c": 0.746}, "unscreened_plasma_energy_eV": 0.864, "states_at_the_fermi_level_per_eV_cm3": 2e+21}}, "band_at_the_fermi_surface": {"slope_over_the_undoped_band's": 0.97, "with_only_the_seven_nearest_put_down_to_the_array": 0.95, "with_the_array's_own_slowing": 0.8, "weight_kept_percent": 83, "on_the_dopant_percent": 4.0, "mostly_in_its_shell": "p", "on_the_replaced_atom_when_undoped_percent": 0.3}, "scattering_potential_for_holes_eV_ang3": 150.0}, "LAK, a meta-GGA made for gaps and bonding": {"k_mesh": "3×3×3, through Γ", "spin": "It was run without spin.", "outcome": "Each dopant gives 1 free hole to the host's valence band, or 3.7×10²⁰ cm⁻³.", "undoped_gap_eV": 1.193, "gap_change_eV": -0.04, "conduction_edge": {"shift_eV": 0.016, "weight_kept_percent": 99, "on_the_dopant_percent": 0.1}, "valence_edge": {"shift_eV": 0.055, "weight_kept_percent": 97, "on_the_dopant_percent": 1.8}, "next_valleys": [{"band": "conduction", "at": "0.25 of the way from K to H", "from_the_edge_when_undoped_eV": 0.163, "change_eV": -0.002}], "free_holes": {"with_the_dopant": {"fermi_level_below_the_valence_edge_eV": 0.254, "fermi_level_below_the_conduction_edge_eV": 1.407, "optical_mass_in_electron_masses": 0.71, "unscreened_plasma_energy_eV": 0.845}, "undoped_in_a_uniform_background": {"gap_change_eV": 0.002, "fermi_level_below_the_valence_edge_eV": 0.277, "optical_mass_in_electron_masses": 0.688, "unscreened_plasma_energy_eV": 0.859}, "undoped_with_rigid_bands": {"fermi_level_below_the_valence_edge_eV": 0.277, "optical_mass_in_electron_masses": 0.687, "optical_mass_by_axis": {"across c": 0.664, "along c": 0.738}, "unscreened_plasma_energy_eV": 0.859, "states_at_the_fermi_level_per_eV_cm3": 2.1e+21}}, "band_at_the_fermi_surface": {"slope_over_the_undoped_band's": 0.97, "with_only_the_seven_nearest_put_down_to_the_array": 0.95, "with_the_array's_own_slowing": 0.83, "weight_kept_percent": 85, "on_the_dopant_percent": 3.5, "mostly_in_its_shell": "p", "on_the_replaced_atom_when_undoped_percent": 0.3}, "scattering_potential_for_holes_eV_ang3": 130.0}, "no_result": {"HSE06": "It wasn't run in this cell."}, "agreement": "The methods agree on the number of free carriers. At the undoped lattice the gap narrows in r²SCAN, TASK and LAK. Against the rigid bands', the optical mass changes by no more than 8% in r²SCAN, TASK and LAK."}, "run_times": ["PBEsol relaxation of a doped cell in VASP, 6 runs (72 atoms): 386 to 970 s each on 8 vCPUs (AMD EPYC).", "r²SCAN+rVV10 relaxation of a doped cell in VASP, 3 runs (72 to 150 atoms): 1,615 to 4,825 s each on 32 vCPUs (AMD EPYC, Intel Xeon).", "r²SCAN bands of the doped cell in VASP (150 atoms): 3,423 s on 32 vCPUs (AMD EPYC).", "r²SCAN bands of the undoped cell in VASP (150 atoms): 2,547 s on 32 vCPUs (AMD EPYC).", "r²SCAN bands of the undoped cell with carriers in a uniform background in VASP (150 atoms): 1,817 s on 32 vCPUs (AMD EPYC).", "TASK bands of the doped cell in VASP (150 atoms): 1,745 s on 32 vCPUs (Intel Xeon).", "TASK bands of the undoped cell in VASP (150 atoms): 3,076 s on 32 vCPUs (Intel Xeon).", "TASK bands of the undoped cell with carriers in a uniform background in VASP (150 atoms): 2,253 s on 32 vCPUs (AMD EPYC).", "LAK bands of the doped cell in VASP (150 atoms): 4,306 s on 32 vCPUs (Intel Xeon).", "LAK bands of the undoped cell in VASP (150 atoms): 2,008 s on 32 vCPUs (Intel Xeon).", "LAK bands of the undoped cell with carriers in a uniform background in VASP (150 atoms): 1,725 s on 32 vCPUs (AMD EPYC).", "r²SCAN+rVV10 stress of the doped cell in VASP (150 atoms): 3,127 s on 32 vCPUs (Intel Xeon).", "r²SCAN+rVV10 stress of the undoped cell in VASP (150 atoms): 2,596 s on 32 vCPUs (AMD EPYC)."]}